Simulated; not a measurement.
{"formula": "C10H10Cl2CuN2", "space_group": "P2_1/c", "property": "relaxed structure and formation energy", "method": {"name": "r²SCAN+rVV10", "program": "dft", "known_error": "On molecular and organic crystals with hydrogen in our tests, none with a Hubbard U, it put 14 formation energies 0.1 eV per atom below their measured enthalpies, and made volumes 5% too small, on average. Its competing phases and elements may have used any of our builds. Put on one zero, their energies agreed within 0.13 meV per atom in nine of ten, but about one magnetic run in fifty ended in another state."}, "notes": ["The hull is built from a list of measured and predicted phases of these elements, in the same method. Most of those were relaxed by a learned potential and then loosely by DFT, which in a few left the potential's cell as it was.", "In our tests the cohesive energies of 22 transition metals missed by 0.4 eV per atom on average, and a compound carries its elements' errors in proportion.", "The formation energy leaves out zero-point energy, which matters with so much hydrogen.", "The cohesive energy is relative to free atoms, and not to free molecules.", "An organic compound can lie far above the hull and still keep, since its bonds change only over high barriers.", "The groups are judged by their atoms' distances, and leave out bonds to metals.", "A label such as H1 counts that element's sites, in the structure's order.", "The formation energy is relative to N₂ molecules, H₂ molecules, fcc Cu, graphite and Cl₂ molecules.", "Our list of phases has no other structure of this formula, so none was compared.", "r²SCAN binds monovalent Cu in halides too weakly against divalent Cu and the metal, by 0.3 to 0.5 eV for each Cu atom in our tests against measurement. So it makes the real CuCl, CuBr and CuI unstable, and halides with less Cu too stable.", "Its gap is called direct or indirect in the zone of the magnetic cell, which is twice as large as the crystal's primitive cell and folds its bands.", "Without a U, the gap in r²SCAN+rVV10 of a compound with moments on an open d shell can be several times too narrow.", "r²SCAN+rVV10 can choose the wrong magnetic order, or give one to a crystal that really has none."], "values": {"formation_energy_eV_per_atom": -0.127, "energy_above_hull_meV_per_atom": 238, "cohesive_energy_eV_per_atom": 4.8, "band_gap_eV": 1.54, "gap_is_direct": true, "least_direct_gap_eV": 1.54, "density_g_per_cm3": 1.83, "volume_Å3_per_atom": 10.62, "magnetic_order": "antiferromagnetic", "kind_of_order_is_decided_in_this_method": true, "net_moment_μB_per_formula_unit": 0.0, "covalent_groups_of_non_metals_per_formula_unit": {"C5H5N": 2}, "dimensions_of_bonding": 0, "is_polar": false, "nearest_neighbours_Å": {"H–C": 1.08, "N–C": 1.34, "N–Cu": 1.99, "Cu–Cl": 2.31}, "neighbours": {"N": "2 C at 1.34 Å (119° apart) and 1 Cu at 1.99 Å", "H1, H2, H3, H4 and H5": "1 C at 1.08 to 1.09 Å", "Cu": "2 N at 1.99 Å (180° apart) and 4 Cl (2 at 2.31 and 2 at 2.94 Å) [CuN₂Cl₄ octahedron, uneven bonds]", "C1, C3 and C5": "1 H at 1.08 to 1.09 Å and 2 C at 1.38 to 1.39 Å (C–C–C 119°)", "C2 and C4": "1 H at 1.08 Å, 1 N at 1.34 Å and 1 C at 1.38 to 1.39 Å (N–C–C 122°)", "Cl": "2 Cu at 2.31 and 2.94 Å (90° apart)"}, "shortest_distances_of_other_pairs_Å": {"Cu–C": 2.9, "Cu–Cu": 3.74}, "lowest_mixture_of_other_formulas": [{"formula": "NH4Cl", "space_group": "P-43m", "share_of_atoms": 0.48, "formation_energy_eV_per_atom": -0.706, "structure_is_from": "the Materials Project"}, {"formula": "C", "share_of_atoms": 0.38}, {"formula": "CH4", "space_group": "I-43m", "share_of_atoms": 0.1, "formation_energy_eV_per_atom": -0.258, "structure_is_from": "the Materials Project"}, {"formula": "Cu", "share_of_atoms": 0.04}], "energy_above_that_mixture_meV_per_atom": 238}, "structure": {"cell": {"a": 3.738, "b": 8.433, "c": 17.158, "beta": 101.01}, "sites": [["N", "4e", 0.0672, 0.1713, 0.0814], ["H", "4e", 0.1231, 0.0561, 0.3968], ["H", "4e", 0.1615, 0.0082, 0.7439], ["H", "4e", 0.1734, 0.6603, 0.9982], ["H", "4e", 0.3091, 0.0155, 0.1672], ["H", "4e", 0.3921, 0.2183, 0.2766], ["Cu", "2a", 0, 0, 0], ["C", "4e", 0.0206, 0.5618, 0.88], ["C", "4e", 0.0495, 0.6806, 0.9367], ["C", "4e", 0.1391, 0.0975, 0.6979], ["C", "4e", 0.2226, 0.1372, 0.1565], ["C", "4e", 0.2663, 0.2502, 0.7163], ["Cl", "4e", 0.3139, 0.1477, 0.9219]], "relaxed_in": "r²SCAN+rVV10", "before_relaxation": {"source": "a measured one from the Crystallography Open Database", "space_group": "P2_1/c", "cell": {"a": 3.791, "b": 8.52, "c": 17.281, "beta": 100.69}, "sites": [["N", "4e", 0.0646, 0.1721, 0.0809], ["H", "4e", 0.114, 0.0378, 0.3961], ["H", "4e", 0.1555, 0.017, 0.7336], ["H", "4e", 0.1582, 0.6582, 0.9891], ["H", "4e", 0.3045, 0.0405, 0.1689], ["H", "4e", 0.3728, 0.2302, 0.2654], ["Cu", "2a", 0, 0, 0], ["C", "4e", 0.0265, 0.5621, 0.8819], ["C", "4e", 0.0539, 0.6808, 0.9373], ["C", "4e", 0.1338, 0.0947, 0.6952], ["C", "4e", 0.2209, 0.1415, 0.1559], ["C", "4e", 0.2616, 0.2454, 0.7142], ["Cl", "4e", 0.3143, 0.1444, 0.9224]]}}, "measured": ["Measured at 100 K: a = 3.791 Å, b = 8.520 Å, c = 17.281 Å and β = 100.69° (Zeitschrift für Kristallographie - New Crystal Structures 218, 197, 2003; COD 8100316). The relaxed volume is 3.2% smaller. In the measured cell, the relaxed fractional coordinates put every atom but H within 0.06 Å of its measured place, and every H within 0.22 Å. A measured place of H is often rough, above all where it was found with X-rays, which hardly see H and put it too near the atom that it is bonded to."], "notes_on_the_results": {"notes": ["DFT reaches this structure both by itself and after a learned potential has taken the relaxation's first steps. No distortion of lower symmetry was looked for, except any that an order of spins or orbitals brings, so the crystal may be unstable against one.", "Through its 2 N and 4 Cl, Cu shares edges with 2 Cu. That count leaves out C.", "The strongest bonds, judged by their lengths, form separate CuC₁₀N₂H₁₀Cl₂ groups, and the shortest contact between those is H–H at 2.26 Å. Between atoms other than H it is Cu–Cl at 2.94 Å."]}, "run_times": {"relaxation_and_ground_state": ["The learned potential PET-MAD, first guess at the structure, which DFT may not use (50 atoms): 25 s on 4 vCPUs (AMD EPYC).", "r²SCAN+rVV10 single point, 15 runs: from 4 s (50 atoms, 12 k-points, light settings) to 27 s (100 atoms, 12 k-points, spin-polarised, light settings) on 16 vCPUs (AMD EPYC), summing to 3.1 min.", "r²SCAN+rVV10 relaxation, 5 runs (spin-polarised): from 18 s (50 atoms, 12 k-points, 8 steps) to 70 s (100 atoms, 48 k-points, 2 steps) on 16 vCPUs (AMD EPYC), summing to 3.1 min.", "r²SCAN+rVV10 single point with band energies, 2 runs (100 atoms, 48 k-points, spin-polarised): 93 s (bands at 27 k-points) and 3.1 min (bands at 102 k-points) on 16 vCPUs (AMD EPYC).", "Together these used 2.9 vCPU-hours."]}}